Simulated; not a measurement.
{"formula": "Rb2MnS2", "space_group": "Ibam", "property": "orbital make-up of the electronic states", "method": {"name": "r²SCAN+rVV10, with Löwdin's projections of the states", "program": "our DFT code", "known_error": "In our tests on 61 crystals, our DFT code and VASP agreed within 0.05 eV on a centre and 1 point on a share nine times in ten, but another choice of orbitals often changes a share by 10 to 60% of itself, and typically moves a centre by 0.1 eV, or by 0.3 for an early metal's d and 0.7 for a metal's p."}, "notes": ["Our DFT code projects the states on free atoms' orbitals, made orthogonal by Löwdin's method, and our own script averages over energy, so counts and shares are approximate.", "A shell's centre is the mean energy of the middle 80% of its filled states, over all its element's atoms, and its marks are the means around their 10% and 90% points. Its count includes its share of the bonds, so a formally empty shell has one too.", "Energies are from the valence-band top, and states are counted down to −12 eV, or −17 for Rb 4p and S 3p. A shell may have gaps between its marks, so its centre is a mean and needn't be a level. Weight in a distant band can pull a mark far out, and the centre too.", "The shares of the highest filled and the lowest empty state are means over any states that are degenerate with them. Those within 0.3 eV can differ, since a flatter band nearby can outweigh that state.", "These states are calculated without spin–orbit coupling, which would split Rb 4p.", "The remaining notes are on the crystal's structure and ground state.", "Without a U, the gap in r²SCAN+rVV10 of a compound with moments on an open d shell can be several times too narrow.", "r²SCAN+rVV10 can choose the wrong magnetic order, or give one to a crystal that really has none."], "caution": "Some of these results are doubtful; see the notes after them.", "structure": {"cell": {"a": 7.072, "b": 13.127, "c": 6.184}, "sites": [["Rb", "8j", 0.1561, 0.3516, 0], ["Mn", "4a", 0, 0, 0.25], ["S", "8j", 0.1856, 0.0997, 0]], "relaxed_in": "r²SCAN+rVV10", "starting_structure": "a measured one from the Crystallography Open Database"}, "values": {"filled_shells": {"Rb 4p": {"electrons_per_atom": 6.0, "centre_eV": -11.05, "lower_mark_eV": -11.6, "upper_mark_eV": -10.8}, "Mn 3d": {"electrons_per_atom": 5.4, "centre_eV": -2.11, "lower_mark_eV": -3.3, "upper_mark_eV": -0.3}, "S 3p": {"electrons_per_atom": 5.2, "centre_eV": -2.0, "lower_mark_eV": -3.4, "upper_mark_eV": -0.4}}, "shares_within_0.3_eV_of_the_valence_band_top_percent": {"S 3p": 58, "Mn 3d": 36, "the rest": 6}, "shares_within_0.3_eV_of_the_conduction_band_bottom_percent": {"Mn 3d": 15, "S 3p": 1, "the rest": 84}, "shares_of_the_highest_filled_state_percent": {"S 3p": 63, "Mn 3d": 32, "the rest": 4}, "shares_of_the_lowest_empty_state_percent": {"Mn 3d": 1, "the rest": 99}}, "ground_state": {"method": "r²SCAN+rVV10", "program": "our DFT code", "energy_above_hull_meV_per_atom": 0, "magnetic_order": "antiferromagnetic"}, "notes_on_the_results": {"notes": ["The highest energy at which Rb 4p holds most of the states is −10.60 eV, and the next band begins 6.65 eV above that.", "The rest of the states lies in shells that aren't named, such as most elements' outer s, or in no orbital, as between the atoms. At the conduction-band bottom it is so large that the named shells are a poor description. Most metals' empty p shells aren't projected on, so their neighbours' counts and shares take in part of that weight."]}, "run_times": {"this_property": ["Our DFT code, r²SCAN+rVV10 single point with density of states (10 atoms, 5×5×5 k-mesh, 10×10×10 k-mesh for the density of states, spin-polarised): 69 s on 16 vCPUs (AMD EPYC)."]}}